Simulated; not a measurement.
{"formula": "CeB4", "space_group": "P4/mbm", "property": "relaxed structure and ground state", "method": {"name": "r²SCAN", "program": "dft", "in_general": "The crystal is relaxed with density functional theory in a plane-wave PAW code, using r²SCAN, a meta-GGA functional, with spin. DFT starts from a learned potential's guess (PET-MAD or PET-OMat) where that lies near the starting structure, and from the starting structure too where the guess goes far. A few collinear magnetic orders are tried wherever a moment survives, and the relaxation keeps the starting symmetry unless such an order lowers it. All this is at 0 K, for perfectly ordered crystals, without zero-point energy, spin–orbit coupling, a Hubbard U or long-range dispersion forces."}, "notes": ["r²SCAN leaves the 4f electron of trivalent Ce at the Fermi level, which can make an insulator a metal. A partly filled 4f shell has several states in r²SCAN, and a calculation can end in one that is up to 0.1 eV per atom above the lowest.", "This is the lowest state found from 12 collinear starts."], "structure": {"cell": {"a": 7.178, "c": 4.076}, "sites": [["Ce", "4g", 0.1866, 0.6866, 0], ["B", "4e", 0, 0, 0.2021], ["B", "4h", 0.4116, 0.9116, 0.5], ["B", "8j", 0.0386, 0.1756, 0.5]], "relaxed_in": "r²SCAN", "starting_structure": "a measured one from the Crystallography Open Database", "before_relaxation": {"space_group": "P4/mbm", "cell": {"a": 7.203, "c": 4.101}, "sites": [["Ce", "4g", 0.1855, 0.6855, 0], ["B", "4e", 0, 0, 0.202], ["B", "4h", 0.412, 0.912, 0.5], ["B", "8j", 0.0388, 0.1745, 0.5]]}}, "values": {"volume_Å3_per_atom": 10.5, "density_g_per_cm3": 5.8, "formation_energy_eV_per_atom": -0.666, "cohesive_energy_eV_per_atom": 6.41, "band_gap_eV": 0.0, "magnetic_order": "ferromagnetic", "net_spin_moment_μB_per_formula_unit": 0.25, "largest_atomic_spin_moment_μB": 0.22}, "measured": ["Measured at an unlisted temperature: a = 7.203 Å and c = 4.101 Å (Zeitschrift für Naturforschung B 62, 896, 2007; COD 7209492). The relaxed volume is 1.3% smaller. In the measured cell, the relaxed fractional coordinates put every atom within 0.02 Å of its measured place."], "notes_on_the_results": {"notes": ["Relaxed CeB₄: space group P4/mbm, 20 atoms in the primitive cell, 10.50 Å³ per atom, 5.80 g/cm³", "Neighbours: Ce has 18 B at 2.74 to 3.06 Å and 5 Ce (4 at 3.70 and 1 at 3.79 Å). B1 has 5 B (1 at 1.65 and 4 at 1.77 Å) and 4 Ce at 2.74 Å. B2 has 3 B (2 at 1.73 and 1 at 1.79 Å) and 6 Ce (4 at 2.92 and 2 at 3.06 Å). B3 has 5 B (1 at 1.73, 2 at 1.77 and 2 at 1.82 Å) and 4 Ce (2 at 2.78 and 2 at 2.84 Å).", "Formation energy: −0.666 eV per atom, from fcc Ce (space group Fm-3m) and α-rhombohedral B (space group R-3m).", "Cohesive energy: 6.41 eV per atom, from free atoms. The elements' own are Ce 3.97, B 6.19. These all leave out spin–orbit coupling, which usually lowers a free atom's energy more than a bound one's, and so would probably lower the crystal's cohesive energy.", "Magnetism: ferromagnetic, with a net moment of 0.25 μB per formula unit (μ₀M = 0.056 T). The moments within atomic spheres, whose radii are about 0.4 of each atom's shortest bond and so grow with it, are Ce 0.22 μB.", "Band gap (r²SCAN): none, so it is a metal. The density of states at the Fermi level, averaged over about 0.1 eV, is 0.56 per eV per atom. Its spin polarisation is 30%, in favour of the majority spin."]}, "run_times": {"this_calculation": ["r²SCAN single point, 4 runs (20 atoms): from 14 s (160 k-points, light settings) to 71 s (160 k-points, spin-polarised, light settings) on 4 vCPUs (AMD EPYC), summing to 3.0 min.", "r²SCAN single point, 13 runs (spin-polarised): from 20 s (20 atoms, 192 k-points, light settings) to 95 s (40 atoms, 96 k-points, light settings) on 16 vCPUs, summing to 12 min.", "r²SCAN relaxation, 2 runs (20 atoms, 180 k-points, spin-polarised, 6 steps): 75 to 91 s each on 16 vCPUs (AMD EPYC).", "r²SCAN single point with band energies (20 atoms, 400 k-points, bands at 128 k-points, spin-polarised): 50 s on 16 vCPUs (AMD EPYC).", "Together these used 4.3 vCPU-hours."]}}